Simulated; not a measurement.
{"formula": "VCoRuZn", "space_group": "F-43m", "property": "relaxed structure and formation energy", "method": {"name": "r²SCAN", "program": "dft", "known_error": "On magnetic metals in our tests, it missed measured formation enthalpies by 0.08 eV per atom and volumes by 2% on average. Its competing phases and elements may have used any of our builds. Put on one zero, their energies agreed within 0.13 meV per atom in nine of ten, but about one magnetic run in fifty ended in another state."}, "notes": ["A learned potential took the relaxation's first steps, and DFT finished it. No distortion of lower symmetry was looked for, except any that an order of spins or orbitals brings, so the crystal may be unstable against one.", "The hull is built from a list of measured and predicted phases of these elements, in the same method. Most of those were relaxed by a learned potential and then loosely by DFT, which in a few left the potential's cell as it was.", "In our tests the cohesive energies of 22 transition metals missed by 0.4 eV per atom on average, and a compound carries its elements' errors in proportion.", "The states at the Fermi level are averaged over about 0.1 eV.", "Our list of phases has no other structure of this formula, so none was compared.", "r²SCAN puts the magnetic metals Cr, Fe and Co too low in energy beside many of their compounds, so one that has been made can seem unstable, most of all where that element is among its competing phases. In our tests, the formation energies of CoSb, Co₂P, Zr₂Co, HfCo₂, FeGe, FeSi and Cr₃Si lay about 0.1 to 0.2 eV per atom above measured ones, but those of Pt's alloys with Cr or Fe (CrPt₃, FePt, FePt₃ and Fe₃Pt) lay about as far below.", "r²SCAN can give a metal moments that are too large, or that the real one lacks, and can choose the wrong order."], "values": {"formation_energy_eV_per_atom": -0.21, "energy_above_hull_meV_per_atom": 38, "cohesive_energy_eV_per_atom": 4.5, "band_gap_eV": 0.0, "states_at_fermi_level_per_eV_per_atom": 0.17, "unenhanced_sommerfeld_coefficient_mJ_per_K2_per_mol_of_atoms": 0.4, "density_g_per_cm3": 9.25, "volume_Å3_per_atom": 12.41, "magnetic_order": "antiferromagnetic", "kind_of_order_is_decided_in_this_method": true, "net_moment_μB_per_formula_unit": 0.0, "dimensions_of_bonding": 3, "is_polar": false, "nearest_neighbours_Å": {"Co–Zn": 2.53, "V–Co": 2.53, "V–Ru": 2.53}, "neighbours": {"V": "4 Co at 2.53 Å, 4 Ru at 2.53 Å and 6 Zn at 2.92 Å", "Co": "4 Zn at 2.53 Å, 4 V at 2.53 Å and 6 Ru at 2.92 Å", "Ru": "4 V at 2.53 Å, 4 Zn at 2.53 Å and 6 Co at 2.92 Å", "Zn": "4 Co at 2.53 Å, 4 Ru at 2.53 Å and 6 V at 2.92 Å"}, "lowest_mixture_of_other_formulas": [{"formula": "V2Ru3Zn", "space_group": "P4/mmm", "share_of_atoms": 0.474, "formation_energy_eV_per_atom": -0.37, "structure_is_from": "OQMD"}, {"formula": "VCo2Zn", "space_group": "Fm-3m", "share_of_atoms": 0.368, "formation_energy_eV_per_atom": -0.155, "structure_is_from": "the Materials Project"}, {"formula": "RuZn6", "space_group": "Fm-3m", "share_of_atoms": 0.092, "formation_energy_eV_per_atom": -0.162, "structure_is_from": "OQMD"}, {"formula": "Co", "share_of_atoms": 0.066}], "energy_above_that_mixture_meV_per_atom": 38}, "structure": {"cell": {"a": 5.833}, "sites": [["V", "4a", 0, 0, 0], ["Co", "4c", 0.25, 0.25, 0.25], ["Ru", "4d", 0.75, 0.75, 0.75], ["Zn", "4b", 0.5, 0.5, 0.5]], "relaxed_in": "r²SCAN", "before_relaxation": {"source": "a calculated one from the Open Quantum Materials Database", "space_group": "F-43m", "cell": {"a": 5.854}, "sites": [["V", "4a", 0, 0, 0], ["Co", "4c", 0.25, 0.25, 0.25], ["Ru", "4d", 0.75, 0.75, 0.75], ["Zn", "4b", 0.5, 0.5, 0.5]]}}, "notes_on_the_results": {"notes": ["The formation energy is relative to bcc V, ferromagnetic fcc Co (lower in r²SCAN than its usual form), hcp Ru and hcp Zn.", "Its electrons could fill whole bands, but these overlap the next by at least 0.76 eV."]}, "run_times": {"relaxation_and_ground_state": ["The learned potential PET-OMat, first guess at the structure, which DFT may not use (4 atoms): 12 s on 4 vCPUs (AMD EPYC).", "r²SCAN single point, 8 runs: from 5 s (4 atoms, 9×9×9 k-mesh, light settings) to 22 s (8 atoms, 432 k-points, spin-polarised, light settings) on 4 vCPUs (AMD EPYC), summing to 95 s.", "r²SCAN single point (8 atoms, 2,048 k-points, spin-polarised): 24 s on 16 vCPUs (AMD EPYC).", "r²SCAN relaxation, 3 runs (4 atoms, 9×9×9 k-mesh, spin-polarised): from 14 s (5 steps) to 16 s (6 steps) on 4 vCPUs (AMD EPYC), summing to 45 s.", "r²SCAN relaxation, 3 runs (spin-polarised): from 13 s (4 atoms, 16×16×16 k-mesh, 4 steps) to 16 s (8 atoms, 392 k-points, 5 steps) on 16 vCPUs (AMD EPYC), summing to 43 s.", "r²SCAN single point with band energies (8 atoms, 2,048 k-points, bands at 207 k-points, spin-polarised): 35 s on 16 vCPUs (AMD EPYC).", "Together these used 37 vCPU-minutes."]}}